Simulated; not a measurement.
{"formula": "La2NiPdCu", "space_group": "P2_1/m", "property": "orbital make-up of the electronic states", "method": {"name": "r²SCAN, with Löwdin's projections of the states", "program": "our DFT code", "known_error": "In our tests on 61 crystals, our DFT code and VASP agreed within 0.05 eV on a centre and 1 point on a share nine times in ten, but another choice of orbitals often changes a share by 10 to 60% of itself, and typically moves a centre by 0.1 eV, or by 0.3 for an early metal's d and 0.7 for a metal's p."}, "notes": ["Our DFT code projects the states on free atoms' orbitals, made orthogonal by Löwdin's method, and our own script averages over energy, so counts and shares are approximate.", "A shell's centre is the mean energy of the middle 80% of its filled states, over all its element's atoms, and its marks are the means around their 10% and 90% points. Its count includes its share of the bonds, so a formally empty shell has one too.", "Energies are from the Fermi level, and states are counted down to −12 eV, or −17 for La 5d. A shell may have gaps between its marks, so its centre is a mean and needn't be a level. Weight in a distant band can pull a mark far out, and the centre too.", "Densities of states are of both spins, and are converged to about 5%, except beside narrow peaks and in dips. Those at the Fermi level are averaged over about 0.1 eV, so beside a steep edge they take in its tail.", "The rest of the states lies in shells that aren't named, such as most elements' outer s, or in no orbital, as between the atoms. Most metals' empty p shells aren't projected on, so their neighbours' counts and shares take in part of that weight.", "The d shell of La is wide enough to take in part of the neighbours' states, so its weight in the filled states and at the Fermi level can be too high.", "The f shell of La is empty in the free atom, so its count is mixed in from other states, and its weight in the filled states and at the Fermi level depends much on the projection."], "values": {"filled_shells": {"La 5d": {"electrons_per_atom": 2.3, "centre_eV": -2.19, "lower_mark_eV": -4.2, "upper_mark_eV": -0.3}, "La 4f": {"electrons_per_atom": 0.2, "centre_eV": -1.94, "lower_mark_eV": -3.7, "upper_mark_eV": -0.3}, "Ni 3d": {"electrons_per_atom": 8.9, "centre_eV": -1.87, "lower_mark_eV": -2.8, "upper_mark_eV": -1.0}, "Pd 4d": {"electrons_per_atom": 9.3, "centre_eV": -3.3, "lower_mark_eV": -4.0, "upper_mark_eV": -2.1}, "Cu 3d": {"electrons_per_atom": 9.7, "centre_eV": -2.75, "lower_mark_eV": -3.7, "upper_mark_eV": -1.9}}, "states_at_the_fermi_level_per_eV_per_atom": 0.68, "mean_states_per_eV_per_atom_in_ranges_from_the_fermi_level": {"−1.5 to 0 eV": 0.87, "−0.3 to 0 eV": 0.7, "0 to 0.3 eV": 0.65, "0 to 1.5 eV": 0.85}, "shares_at_the_fermi_level_percent": {"La 5d": 53, "Ni 3d": 13, "La 4f": 5, "Pd 4d": 4, "Cu 3d": 2, "the rest": 23}, "states_at_the_fermi_level_per_eV_per_atom_of_its_element": {"La 5d": 0.91, "La 4f": 0.082, "Ni 3d": 0.43, "Pd 4d": 0.14, "Cu 3d": 0.084}}, "structure": {"cell": {"a": 7.35, "b": 4.183, "c": 7.744, "beta": 113.42}, "sites": [["La", "2e", 0.0394, 0.25, 0.2101], ["La", "2e", 0.6262, 0.25, 0.3457], ["Ni", "2e", 0.0763, 0.25, 0.5907], ["Pd", "2e", 0.6746, 0.25, 0.8466], ["Cu", "2e", 0.3429, 0.25, 0.9309]], "relaxed_in": "r²SCAN", "starting_structure": "a calculated one from the Alexandria database"}, "ground_state": {"method": "r²SCAN", "program": "our DFT code", "energy_above_hull_meV_per_atom": 44, "magnetic_order": "none"}, "notes_on_the_results": {"notes": ["Within 1.5 eV of the Fermi level the density of states, per eV and atom and averaged over about 0.1 eV, is highest (2.12) at −1.35 eV. It stays above half of that from −2.93 to −1.18 eV, which reaches beyond those 1.5 eV. Within 1.5 eV of the Fermi level it is lowest (0.45) at −0.50 eV."]}, "run_times": {"this_property": ["Our DFT code, r²SCAN single point with density of states (10 atoms, 270 k-points, 1,600-point k-mesh for the density of states): 41 s on 16 vCPUs (AMD EPYC)."]}}